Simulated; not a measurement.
{"formula": "Lu2CCl2", "space_group": "R-3m", "property": "lattice thermal conductivity", "of": {"temperature_K": 300}, "method": {"name": "the phonons' Boltzmann equation with three-phonon, four-phonon and isotope scattering, and wave-like tunnelling between branches, on forces from r²SCAN+rVV10", "program": "The DFT code, phono3py 4.13 and FourPhonon 1.3, with our own scripts for the force constants", "known_error": "In our test of r²SCAN+rVV10 near 300 K on 14 crystals of layers or chains, and none of molecules, it was typically a factor of 1.4 from the measured value, and mostly too high."}, "notes": ["The crystal is taken as perfectly ordered, and any mixing of its elements on one kind of site, as in a solid solution, would usually lower the conductivity, and greatly if their masses differ widely.", "The conductivity is a mean over directions, for the perfect lattice as it is at 0 K, whether or not that survives to this temperature.", "The force constants were fitted to the forces in 114 randomly displaced supercells, with Born charges found by perturbation theory with r²SCAN.", "The strongest bonds set the cubic forces' share, which says little of a loosely held atom.", "The carriers' medians are weighted by the heat that each mode carries, and that of the free path needn't be the product of the other two. These medians follow whichever modes still carry the heat, so more scattering can raise them.", "Branches are counted from the lowest at each wavevector.", "The phonons' mesh has 2,601 wavevectors, and a listed mode's share of the heat is that of all its equivalent wavevectors together. The modes nearest Γ also stand for the longer waves that the mesh misses, so their shares, and those of the lowest frequencies, depend on the mesh.", "Tunnelling between branches is in the conductivity, and is left out of the shares of the heat and of the medians.", "The grains' walls are taken to scatter every phonon.", "Wavevectors q are in the reciprocal axes of the conventional cell.", "The remaining notes are on the crystal's structure and ground state.", "The gap in r²SCAN+rVV10 is typically 20 to 30% too narrow, by our tests."], "caution": "Some of these results are doubtful; see the notes after them.", "values": {"conductivity_W_per_m_K": 9.5, "conductivity_by_axis_W_per_m_K": null, "isotopically_pure_conductivity_W_per_m_K": 9.7, "conductivity_in_100_nm_grains_W_per_m_K": 6.0, "frequency_below_which_heat_is_carried_in_100_nm_grains_cm-1": {"50%": 82, "90%": 183}, "percent_of_heat_by_the_lowest_three_branches_in_100_nm_grains": 65, "lattice_thermal_diffusivity_mm2_per_s": 5.2, "isochoric_heat_capacity_MJ_per_m3_K": 1.84, "heat_carriers": {"median_free_path_nm": 56, "median_speed_km_per_s": 2.4, "median_lifetime_ps": 16, "percent_of_heat_capacity_that_carries_half_the_heat": 1.9}, "frequency_below_which_heat_is_carried_cm-1": {"50%": 60, "90%": 159}, "percent_of_heat_by_frequency_cm-1": {"0 to 20": 9, "20 to 40": 28, "40 to 60": 13, "60 to 80": 13, "80 to 100": 11, "100 to 120": 9, "120 to 140": 6, "140 to 160": 2, "160 to 180": 3, "180 to 200": 3, "over 200": 4}, "percent_of_heat_by_branch": {"1": 21, "2": 20, "3": 35, "4": 9, "5": 4, "6": 2, "7 to 15": 10}, "modes_that_carry_the_most_heat": [{"branch": 3, "at": "q = (1/17, 0, 0)", "equivalent_wavevectors": 6, "frequency_cm-1": 31, "speed_km_per_s": 4.7, "lifetime_ps": 60, "percent_of_heat": 3.0}, {"branch": 3, "at": "q = (1/17, 0, 1/3)", "equivalent_wavevectors": 6, "frequency_cm-1": 31, "speed_km_per_s": 4.7, "lifetime_ps": 67, "percent_of_heat": 2.6}, {"branch": 3, "at": "q = (0, 1/17, 1/3)", "equivalent_wavevectors": 6, "frequency_cm-1": 32, "speed_km_per_s": 4.7, "lifetime_ps": 51, "percent_of_heat": 1.9}, {"branch": 2, "at": "q = (1/17, 0, 0)", "equivalent_wavevectors": 6, "frequency_cm-1": 19, "speed_km_per_s": 2.9, "lifetime_ps": 91, "percent_of_heat": 1.7}, {"branch": 3, "at": "q = (1/17, 0, 2/3)", "equivalent_wavevectors": 6, "frequency_cm-1": 32, "speed_km_per_s": 4.5, "lifetime_ps": 63, "percent_of_heat": 1.7}, {"branch": 2, "at": "q = (0, 1/17, 1/3)", "equivalent_wavevectors": 6, "frequency_cm-1": 19, "speed_km_per_s": 2.8, "lifetime_ps": 110, "percent_of_heat": 1.6}, {"branch": 3, "at": "q = (1/17, 1/17, 1/3)", "equivalent_wavevectors": 12, "frequency_cm-1": 52, "speed_km_per_s": 4.4, "lifetime_ps": 26, "percent_of_heat": 1.4}, {"branch": 3, "at": "q = (1/17, 0, 1)", "equivalent_wavevectors": 6, "frequency_cm-1": 33, "speed_km_per_s": 4.2, "lifetime_ps": 56, "percent_of_heat": 1.2}], "heat_capacity_weighted_anharmonic_linewidth_percent_of_frequency": 1.3, "cubic_forces_at_classical_thermal_displacements_percent_of_harmonic": 17, "four_phonon_percent_of_heat_carrying_phonons_scattering": 5, "tunnelling_percent_of_conductivity": 1}, "structure": {"cell": {"a": 3.577, "c": 27.098}, "sites": [["Lu", "6c", 0, 0, 0.3809], ["C", "3a", 0, 0, 0], ["Cl", "6c", 0, 0, 0.2223]], "relaxed_in": "r²SCAN+rVV10", "starting_structure": "a calculated one from the Materials Project"}, "ground_state": {"method": "r²SCAN+rVV10", "program": "dft", "energy_above_hull_meV_per_atom": 0, "magnetic_order": "none"}, "notes_on_the_results": {"notes": ["The values by direction aren't settled, since the mesh of phonons is too coarse for them.", "The conductivity would be 6% higher without four-phonon scattering, and 7% lower in the relaxation-time approximation.", "Our own correction for the longest sound waves, which phono3py's mesh samples poorly, gives 7% of the conductivity.", "By the fitted force constants, the lowest optical mode at Γ is 92 cm⁻¹, moving the atoms mostly perpendicular to c, with 85% of its kinetic energy on Lu and 15% on Cl; and the lowest mode of the waves that double the cell, at q = (0, 0, 3/2), is 15 cm⁻¹, moving the atoms mostly perpendicular to c, with 83% of its kinetic energy on Lu and 15% on Cl. Under 40 cm⁻¹ the fit can be off by tens of cm⁻¹, and can hide a weak instability. A mode can be low because its atoms are heavy, so these shares needn't show which atom is held most loosely.", "A separate calculation of its harmonic spectrum, by frozen waves, found no imaginary mode at its own wavevectors."]}, "run_times": {"this_property": ["Drawing of randomly displaced supercells: 1 s on 4 vCPUs (AMD EPYC).", "r²SCAN+rVV10 single point, 86 runs: from 11 s (20 atoms, 18 k-points) to 32 s (30 atoms, 10 k-points) on 4 vCPUs (AMD EPYC), summing to 30 min.", "r²SCAN+rVV10 single point, 32 runs: from 8 s (30 atoms, 12 k-points) to 26 s (30 atoms, 42 k-points) on 16 vCPUs, summing to 6.6 min.", "r²SCAN DFPT permittivity and Born charges with their ground state (5 atoms, 338 k-points, further k-points of its own for the field's response): 34 s on 16 vCPUs (AMD EPYC).", "phono3py and FourPhonon, phonon Boltzmann transport with three-phonon scattering and randomly sampled four-phonon processes, after a fit of force constants to given forces (5 atoms, 2,601 three-phonon q-points): 4.0 min on 16 vCPUs (AMD EPYC).", "Together these used 5.0 vCPU-hours."]}}